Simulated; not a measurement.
{"formula": "Cu4SiP8", "space_group": "I4_1/a", "property": "relaxed structure and formation energy", "method": {"name": "r²SCAN", "program": "dft", "known_error": "On compounds other than oxides and halides in our tests, it missed measured formation enthalpies by 0.06 eV per atom and volumes by 1.6% on average. Its competing phases and elements may have used one too. Put on one zero, their energies agreed within 0.13 meV per atom in nine of ten, but about one magnetic run in fifty ended in another state."}, "notes": ["A learned potential took the relaxation's first steps, and DFT finished it. No distortion of lower symmetry was looked for, except any that an order of spins or orbitals brings, so the crystal may be unstable against one.", "The hull is built from a list of measured and predicted phases of these elements, in the same method. Most of those were relaxed by a learned potential and then loosely by DFT, which in a few left the potential's cell as it was.", "In our tests the cohesive energies of 22 transition metals missed by 0.4 eV per atom on average, and a compound carries its elements' errors in proportion.", "A label such as P1 counts that element's sites, in the structure's order.", "The formation energy is relative to fcc Cu, diamond Si and black P (measured enthalpies usually start from red P or else from white P, which lies higher).", "Our list of phases has no other structure of this formula, so none was compared.", "The gap in r²SCAN is typically 20 to 30% too narrow, by our tests."], "values": {"formation_energy_eV_per_atom": -0.184, "energy_above_hull_meV_per_atom": 8, "cohesive_energy_eV_per_atom": 3.82, "band_gap_eV": 1.42, "gap_is_direct": false, "least_direct_gap_eV": 1.53, "density_g_per_cm3": 4.16, "volume_Å3_per_atom": 16.27, "magnetic_order": "none", "dimensions_of_bonding": 3, "is_polar": false, "nearest_neighbours_Å": {"P–P": 2.18, "Si–P": 2.25, "Cu–P": 2.26}, "neighbours": {"Cu": "4 P at 2.26 to 2.58 Å and 1 Cu at 2.47 Å [CuP₄ tetrahedron, uneven bonds, angles 96 to 119°; 1 more P at 3.12 Å]", "Si": "4 P at 2.25 Å [SiP₄ tetrahedron, angles 103 to 113°]", "P1": "1 P at 2.18 Å, 1 Si at 2.25 Å and 3 Cu (1 at 2.30, 1 at 2.33 and 1 at 2.58 Å)", "P2": "3 P (1 at 2.18 and 2 at 2.22 Å) and 1 Cu at 2.26 Å"}, "shortest_distances_of_other_pairs_Å": {"Cu–Si": 3.5}, "lowest_mixture_of_other_formulas": [{"formula": "CuP2", "space_group": "P2_1/c", "share_of_atoms": 0.731, "formation_energy_eV_per_atom": -0.169, "structure_is_from": "the Materials Project"}, {"formula": "CuSi2P3", "space_group": "Cc", "share_of_atoms": 0.231, "formation_energy_eV_per_atom": -0.275, "structure_is_from": "Alexandria"}, {"formula": "Cu2P", "space_group": "Fm-3m", "share_of_atoms": 0.038, "formation_energy_eV_per_atom": -0.123, "structure_is_from": "Alexandria"}], "energy_above_that_mixture_meV_per_atom": 8}, "structure": {"origin_choice": 2, "cell": {"a": 12.182, "c": 5.7}, "sites": [["Cu", "16f", 0.0121, 0.0481, 0.6893], ["Si", "4a", 0, 0.25, 0.125], ["P", "16f", 0.0886, 0.1356, 0.3715], ["P", "16f", 0.1536, 0.4776, 0.1041]], "relaxed_in": "r²SCAN", "before_relaxation": {"source": "a calculated one from the Materials Project", "space_group": "I4_1/a", "origin_choice": 2, "cell": {"a": 12.167, "c": 5.692}, "sites": [["Cu", "16f", 0.0124, 0.0479, 0.6894], ["Si", "4a", 0, 0.25, 0.125], ["P", "16f", 0.0888, 0.1356, 0.3711], ["P", "16f", 0.1539, 0.4774, 0.1039]]}}, "notes_on_the_results": {"notes": ["Through its 4 P, Cu shares an edge with 1 Cu, and corners with 4 Cu (Cu–P–Cu 100 to 157°) and 3 Si. Through its 4 P, Si shares corners with 12 Cu.", "The relaxed crystal is itself among the listed phases, one from the Materials Project, and the Materials Project or the COD lists a sample in its space group.", "No moments survive from a start with parallel spins.", "The band gap is indirect, from a point near k = (0.17, 0.75, 0.17) to a point near k = (0, 0, 0.4). The least direct gap lies at a point near k = (0.16, 0.71, 0.15). Here k is in the reciprocal axes of the conventional cell."]}, "run_times": {"relaxation_and_ground_state": ["The learned potential PET-MAD, first guess at the structure, which DFT may not use (26 atoms): 9 s on 4 vCPUs (Intel Xeon).", "r²SCAN single point, 2 runs (26 atoms): 21 s (81 k-points) and 26 s (24 k-points, spin-polarised) on 4 vCPUs (AMD EPYC).", "r²SCAN relaxation (26 atoms, 24 k-points, 7 steps): 12 s on 16 vCPUs (AMD EPYC).", "r²SCAN single point with band energies, 3 runs (26 atoms, 24 k-points): from 10 s (bands at 47 k-points) to 11 s (bands at 39 k-points) on 16 vCPUs (AMD EPYC), summing to 31 s.", "r²SCAN single point with band energies (26 atoms, 24 k-points, bands at 15 k-points): 12 s on 4 vCPUs (AMD EPYC).", "Together these used 16 vCPU-minutes."]}}